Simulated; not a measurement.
{"formula": "Fe7Co", "space_group": "Im-3m", "property": "plasma frequency and Fermi velocity", "method": {"name": "r²SCAN", "program": "The DFT code and BoltzTraP2 26.3.1", "known_error": "In our tests on 28 metals, its plasma frequencies missed the measured ones by 13% in the median and were mostly too high, most of all in the magnets Fe and FeSn, at 1.7 and 2.6 times the measured."}, "notes": ["BoltzTraP2 interpolated the bands from 84 irreducible k-points. The sums over the Fermi surface are at 300 K, without spin–orbit coupling. The plasma frequency is Drude's, unscreened. All electrons are taken to have one mean free path λ, which isn't calculated. Correlations that make electrons heavier are left out.", "These are the figures of the magnetic order that is given, and can change much with that order.", "The remaining notes are on the crystal's structure and ground state.", "r²SCAN puts the magnetic metals Cr, Fe and Co too low in energy beside many of their compounds, so one that has been made can seem unstable, most of all where that element is among its competing phases.", "r²SCAN can give a metal moments that are too large, or that the real one lacks, and can choose the wrong order."], "values": {"plasma_frequency_eV": 6.13, "rms_fermi_velocity_1e5_m_per_s": 4.65, "resistivity_times_mean_free_path_1e-16_ohm_m2": 8.59, "spin_polarisation_of_current_percent": 58}, "structure": {"cell": {"a": 5.694}, "sites": [["Fe", "6b", 0, 0.5, 0.5], ["Fe", "8c", 0.25, 0.25, 0.25], ["Co", "2a", 0, 0, 0]], "relaxed_in": "r²SCAN", "starting_structure": "a calculated one from the Materials Project"}, "ground_state": {"method": "r²SCAN", "program": "dft", "energy_above_hull_meV_per_atom": 8, "magnetic_order": "ferromagnetic"}, "notes_on_the_results": {"notes": ["The mean plasma frequency is 5.44 eV for the majority spin and 2.81 eV for the minority spin, which add in squares. In these sums the two spins have 0.13 and 0.64 states per eV and atom, with root-mean-square velocities of 10.0 and 2.34 × 10⁵ m/s. With one relaxation time, the current's spin polarisation is 58%, in favour of the majority spin."]}, "run_times": {"this_property": ["r²SCAN single point with band energies, 2 runs (8 atoms, 10×10×10 k-mesh, spin-polarised): 20 s (bands at 47 k-points) and 24 s (bands at 84 k-points) on 4 vCPUs (AMD EPYC).", "r²SCAN single point with band energies (8 atoms, 10×10×10 k-mesh, bands at 320 k-points, spin-polarised): 15 s on 16 vCPUs (AMD EPYC).", "BoltzTraP2, band interpolation and Boltzmann transport, 2 runs (8 atoms): 36 s (23 bands, 47 irreducible k-points) and 37 s (21 bands, 84 irreducible k-points) on 4 vCPUs (Intel Xeon).", "Together these used 12 vCPU-minutes."]}}